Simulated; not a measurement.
{"formula": "LaAgAuGe2", "space_group": "I-4m2", "property": "orbital make-up of the electronic states", "method": {"name": "r²SCAN, with Löwdin's projections of the states", "program": "our DFT code", "known_error": "In our tests on 61 crystals, our DFT code and VASP agreed within 0.05 eV on a centre and 1 point on a share nine times in ten, but another choice of orbitals often changes a share by 10 to 60% of itself, and typically moves a centre by 0.1 eV, or by 0.3 for an early metal's d and 0.7 for a metal's p."}, "notes": ["Our DFT code projects the states on free atoms' orbitals, made orthogonal by Löwdin's method, and our own script averages over energy, so counts and shares are approximate.", "A shell's centre is the mean energy of the middle 80% of its filled states, over all its element's atoms, and its marks are the means around their 10% and 90% points. Its count includes its share of the bonds, so a formally empty shell has one too.", "Energies are from the Fermi level, and states are counted down to −12 eV, or −17 for La 5d, Ge 4s and Ge 4p. A shell may have gaps between its marks, so its centre is a mean and needn't be a level. Weight in a distant band can pull a mark far out, and the centre too.", "Densities of states are of both spins, and are converged to about 5%, except beside narrow peaks and in dips. Those at the Fermi level are averaged over about 0.1 eV, so beside a steep edge they take in its tail.", "The rest of the states lies in shells that aren't named, such as most elements' outer s, or in no orbital, as between the atoms. Most metals' empty p shells aren't projected on, so their neighbours' counts and shares take in part of that weight.", "The d shell of La is wide enough to take in part of the neighbours' states, so its weight in the filled states and at the Fermi level can be too high.", "The f shell of La is empty in the free atom, so its count is mixed in from other states, and its weight in the filled states and at the Fermi level depends much on the projection.", "These states are calculated without spin–orbit coupling, which would split Au 5d."], "values": {"filled_shells": {"La 5d": {"electrons_per_atom": 2.1, "centre_eV": -2.63, "lower_mark_eV": -8.0, "upper_mark_eV": -0.5}, "La 4f": {"electrons_per_atom": 0.2, "centre_eV": -1.83, "lower_mark_eV": -5.9, "upper_mark_eV": -0.2}, "Ag 4d": {"electrons_per_atom": 9.7, "centre_eV": -5.33, "lower_mark_eV": -6.3, "upper_mark_eV": -4.0}, "Au 5d": {"electrons_per_atom": 9.6, "centre_eV": -5.14, "lower_mark_eV": -6.3, "upper_mark_eV": -3.4}, "Ge 4s": {"electrons_per_atom": 1.4, "centre_eV": -9.01, "lower_mark_eV": -10.8, "upper_mark_eV": -2.8}, "Ge 4p": {"electrons_per_atom": 3.0, "centre_eV": -3.34, "lower_mark_eV": -6.9, "upper_mark_eV": -0.9}}, "states_at_the_fermi_level_per_eV_per_atom": 0.26, "mean_states_per_eV_per_atom_in_ranges_from_the_fermi_level": {"−1.5 to 0 eV": 0.41, "−0.3 to 0 eV": 0.3, "0 to 0.3 eV": 0.24, "0 to 1.5 eV": 0.37}, "shares_at_the_fermi_level_percent": {"Ge 4p": 39, "La 5d": 31, "La 4f": 7, "Au 5d": 6, "Ge 4s": 4, "Ag 4d": 4, "the rest": 9}, "states_at_the_fermi_level_per_eV_per_atom_of_its_element": {"La 5d": 0.4, "La 4f": 0.092, "Ag 4d": 0.059, "Au 5d": 0.075, "Ge 4s": 0.029, "Ge 4p": 0.25}}, "structure": {"cell": {"a": 4.398, "c": 10.785}, "sites": [["La", "2a", 0, 0, 0], ["Ag", "2c", 0, 0.5, 0.25], ["Au", "2d", 0, 0.5, 0.75], ["Ge", "4e", 0, 0, 0.3859]], "relaxed_in": "r²SCAN", "starting_structure": "a calculated one from the Open Quantum Materials Database"}, "ground_state": {"method": "r²SCAN", "program": "our DFT code", "energy_above_hull_meV_per_atom": 0, "magnetic_order": "none"}, "notes_on_the_results": {"notes": ["Within 1.5 eV of the Fermi level the density of states, per eV and atom and averaged over about 0.1 eV, is highest (0.81) at the lower end of that range. Within 1.5 eV of the Fermi level it is lowest (0.17) at +0.40 eV."]}, "run_times": {"this_property": ["Our DFT code, r²SCAN single point with density of states (5 atoms, 9×9×9 k-mesh, 16×16×16 k-mesh for the density of states): 57 s on 4 vCPUs (AMD EPYC)."]}}